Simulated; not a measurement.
{"material": "amorphous Hf₈₅Mg₁₀La₅ oxide", "nominal_atomic_percent": {"Hf": 29.57, "La": 1.74, "Mg": 3.48, "O": 65.22}, "how_its_cells_were_made": "The learned potential PET-MAD-S 1.6 cooled 6 melts of about 100 atoms (starting temperature 4200 to 4500 K) at 93 to 98 K/ps, with its pressure corrected to DFT's, to 45% of their starting temperature, and then to 300 K in a few ps. VASP, in r²SCAN+rVV10 without spin, then relaxed each glass's atoms and volume at 0 K. Springs kept the hot anions from pairing. So fast a quench leaves more disorder than a real glass has, and the composition may really crystallise or unmix.", "cell": "Number 6 of 6. One cell's values scatter about the glass's.", "atoms_in_the_cell": {"Hf": 30, "Mg": 4, "O": 64}, "structure": {"method": "A learned potential's quench, last relaxed in r²SCAN+rVV10 by our DFT code.", "cubic_cell_side_angstrom": 10.642, "positions_angstrom": {"Hf": [[5.11, 8.13, 2.79], [9.34, 3.1, 10.44], [7.58, 6.41, 1.47], [7.33, 6.91, 8.39], [5.64, 8.79, 6.38], [5.74, 3.97, 9.98], [8.91, 4.31, 7.29], [5.12, 9.16, 10.3], [1.71, 8.46, 10.38], [7.15, 6.11, 4.93], [9.58, 10.37, 8.57], [8.69, 1.17, 5.89], [9.69, 7.75, 6.58], [6.74, 1.1, 9.28], [1.05, 2.37, 6.9], [3.85, 6.34, 8.27], [2.07, 3.66, 10.16], [10.13, 6.25, 10.19], [2.63, 5.8, 2.43], [0.08, 8.01, 2.73], [8.0, 9.51, 3.72], [5.17, 0.75, 4.47], [2.65, 10.13, 2.78], [10.5, 0.51, 0.98], [7.35, 1.03, 1.78], [1.86, 2.77, 3.25], [0.68, 5.17, 5.11], [2.72, 7.76, 5.07], [3.98, 1.37, 7.55], [5.59, 4.15, 2.81]], "Mg": [[0.91, 10.46, 5.6], [3.79, 4.21, 5.27], [9.18, 3.88, 2.73], [5.96, 3.71, 6.63]], "O": [[6.61, 10.46, 0.21], [6.04, 2.16, 2.97], [2.47, 2.6, 8.41], [8.97, 10.11, 2.0], [2.98, 7.83, 2.92], [9.27, 5.79, 5.43], [1.23, 1.05, 2.41], [2.56, 5.42, 9.38], [7.93, 2.98, 6.08], [4.75, 2.32, 5.81], [4.2, 4.89, 7.05], [4.77, 10.56, 6.41], [7.63, 5.06, 3.19], [0.96, 7.17, 6.04], [0.55, 7.6, 9.14], [0.55, 2.18, 0.0], [9.43, 7.34, 1.42], [6.03, 7.82, 0.91], [9.32, 6.21, 8.02], [0.07, 4.43, 9.6], [7.09, 5.34, 6.95], [4.16, 9.51, 4.19], [0.51, 10.16, 9.89], [8.03, 3.71, 8.99], [9.56, 8.38, 4.37], [5.61, 5.86, 9.17], [9.98, 1.8, 7.78], [7.77, 0.47, 7.7], [6.38, 4.8, 1.03], [0.75, 6.32, 3.35], [3.48, 8.14, 9.59], [6.22, 10.13, 2.83], [3.91, 9.57, 1.26], [8.08, 6.53, 10.16], [1.79, 4.08, 1.56], [9.17, 4.77, 0.97], [9.12, 2.16, 1.7], [7.21, 7.59, 3.21], [3.61, 3.88, 3.2], [2.02, 3.35, 5.28], [2.72, 5.8, 4.63], [7.57, 7.72, 6.3], [0.23, 4.25, 6.86], [0.15, 3.81, 3.72], [3.71, 7.88, 6.79], [5.38, 7.41, 4.84], [8.23, 0.94, 3.94], [1.05, 9.4, 1.56], [1.36, 6.84, 0.9], [2.22, 0.68, 6.73], [4.04, 3.42, 0.05], [10.07, 9.8, 6.64], [1.47, 9.26, 4.25], [6.85, 2.4, 0.23], [8.85, 0.9, 10.14], [6.93, 10.1, 5.36], [4.67, 6.09, 2.44], [5.74, 4.64, 4.77], [5.91, 8.39, 8.38], [5.63, 2.61, 8.35], [8.73, 8.59, 8.45], [4.82, 0.26, 9.08], [10.62, 1.47, 5.31], [3.39, 1.21, 3.6]]}}, "density": {"method": "The volume that VASP's r²SCAN+rVV10 gave after the learned potential's quench.", "known_error": "It was 4% from the measured density (root mean square) in 45 oxide glasses and dense films.", "g_per_cm3": 8.92}, "thermal_conductivity": {"method": "Calculated by the harmonic theory of Allen and Feldman, in r²SCAN+rVV10 without spin, by our plane-wave PAW DFT code. That relaxed the cell's atoms again at its volume, to 0.003 eV/Å, and found its force constants by perturbation theory, at 500 eV and Γ. They were interpolated to 4×4×4 wavevectors, with the long-ranged forces of the Born charges. A mode's diffusivity sums its couplings to the others by the heat flux, and we gave that sum's delta function a Gaussian's standard deviation of 1.2 meV, which is four spacings of the lower half of the modes. The modes have Bose–Einstein statistics, and the structure is frozen at every temperature. Anharmonicity, the long free paths of sound waves, any electrons' heat and a film's interfaces are left out.", "known_error": "It usually reads low, and it failed its check on films. For about 55 bulk oxide glasses at room temperature, it gave a median 0.8 of the measured value, and 0.65 to 1.1 for eight in ten. About a quarter of those were measured as diffusivities, which we multiplied by our own heat capacities. For 19 oxide and nitride films the median was 0.8 too, but that range was 0.5 to 1.6, and it predicted the changes between one laboratory's films no better than assuming none. In–Zn and In–Ga–Zn oxides read 0.45 to 0.75, and no oxide of Hf or Zr could be checked. Other temperatures are nearly unchecked, and the cold values can be much lower still, as Si₃N₄'s was at 100 K.", "at_300_k_w_per_m_k": 0.799, "along_x_y_and_z_at_300_k_w_per_m_k": [0.812, 0.785, 0.799], "by_temperature_w_per_m_k": {"100 K": 0.382, "150 K": 0.533, "200 K": 0.65, "250 K": 0.737, "300 K": 0.799, "400 K": 0.876, "500 K": 0.919, "600 K": 0.945}}, "dielectric_response": {"method": "Perturbation theory in r²SCAN+rVV10 by our DFT code, on a shifted 2×2×2 mesh, with the ions' part from the harmonic modes at Γ. One soft mode can dominate that part in a cell.", "known_error": "These weren't themselves checked against measurements. In 356 oxide cells both constants were a median 2% above those of a method in VASP, whose static constant erred by about 25% against measured oxides. That one was 1.6 to 1.8 times too high for five of nine films with much La or Zr, and only 0.4 to 0.6 of the four highest measured constants, those of Nb₂O₅, SrTa₂O₆, LaLuO₃ and a bismuth borate.", "electronic_dielectric_constant": 4.22, "static_dielectric_constant": 19.5, "mean_born_charges_e": {"Hf": 4.9, "Mg": 2.18, "O": -2.43}}, "run_times": ["r²SCAN+rVV10 relaxation, perturbation theory with a field and Allen–Feldman sums in our DFT code (98 atoms): 790 s on 16 vCPUs (AMD EPYC)."]}